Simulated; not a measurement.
{"formula": "CaMgSiO4", "space_group": "Pnma", "property": "relaxed structure and ground state", "method": {"name": "vdW-DF-cx", "program": "VASP 6.6.1", "in_general": "The crystal is relaxed with density functional theory in VASP, a plane-wave PAW code, using vdW-DF-cx, a nonlocal van der Waals functional, with spin. DFT starts from a learned potential's guess (PET-MAD or PET-OMat) where that lies near the starting structure, and from the starting structure too where the guess goes far. A few collinear magnetic orders are tried wherever a moment survives, and the relaxation keeps the starting symmetry unless such an order lowers it. All this is at 0 K, for perfectly ordered crystals, without zero-point energy, spin–orbit coupling or a Hubbard U. VASP gives the energies, forces and stresses, and our own optimiser moves the atoms and the cell, with the stress corrected for the finite cutoff."}, "structure": {"cell": {"a": 11.08, "b": 6.376, "c": 4.835}, "sites": [["Ca", "4c", 0.2237, 0.25, 0.4785], ["Mg", "4a", 0, 0, 0], ["Si", "4c", 0.4188, 0.25, 0.9123], ["O", "4c", 0.0525, 0.25, 0.7469], ["O", "4c", 0.4224, 0.25, 0.2494], ["O", "8d", 0.1481, 0.5438, 0.2723]], "relaxed_in": "vdW-DF-cx", "starting_structure": "a measured one from the Crystallography Open Database", "before_relaxation": {"space_group": "Pnma", "cell": {"a": 11.11, "b": 6.389, "c": 4.828}, "sites": [["Ca", "4c", 0.2232, 0.25, 0.4775], ["Mg", "4a", 0, 0, 0], ["Si", "4c", 0.4184, 0.25, 0.911], ["O", "4c", 0.051, 0.25, 0.746], ["O", "4c", 0.4223, 0.25, 0.2457], ["O", "8d", 0.1475, 0.5457, 0.2733]]}}, "values": {"volume_Å3_per_atom": 12.2, "density_g_per_cm3": 3.04, "formation_energy_eV_per_atom": -3.08, "band_gap_eV": 4.8, "least_direct_gap_eV": 4.8, "magnetic_order": "none"}, "measured": ["Measured at an unlisted temperature: a = 11.110 Å, b = 6.389 Å and c = 4.828 Å (Pilati et al., Acta Crystallographica B, 1995; COD 2101344). The relaxed volume is 0.3% smaller. In the measured cell, the relaxed fractional coordinates put every atom within 0.02 Å of its measured place."], "notes_on_the_results": {"notes": ["Relaxed CaMgSiO₄: space group Pnma, 28 atoms in the primitive cell, 12.20 Å³ per atom, 3.04 g/cm³", "Neighbours: Ca has 6 O at 2.28 to 2.46 Å [CaO₆ octahedron, angles 66 to 110°]. Mg has 6 O (2 at 2.09, 2 at 2.12 and 2 at 2.18 Å) [MgO₆ octahedron, angles 76 to 104°]. Si has 4 O (1 at 1.63, 2 at 1.65 and 1 at 1.67 Å) [SiO₄ tetrahedron, angles 102 to 116°]. O1 has 1 Si at 1.67 Å, 2 Mg at 2.09 Å and 1 Ca at 2.30 Å. O2 has 1 Si at 1.63 Å, 2 Mg at 2.18 Å and 1 Ca at 2.46 Å. O3 has 1 Si at 1.65 Å, 1 Mg at 2.12 Å and 2 Ca at 2.28 and 2.40 Å. The shortest Mg–Si distance is 2.71 Å, Ca–Si 3.01 Å, Mg–Mg 3.19 Å, Ca–Mg 3.45 Å and Si–Si 3.76 Å.", "Formation energy: −3.080 eV per atom, from fcc Ca (space group Fm-3m), hcp Mg (space group P6_3/mmc), Si (space group Fd-3m) and O₂ molecules.", "Magnetism: no moments survive from a start with parallel spins.", "Band gap (vdW-DF-cx): 4.80 eV, direct, at Γ."]}, "run_times": {"this_calculation": ["VASP, vdW-DF-cx single point, 2 runs (28 atoms): 94 s (18 k-points, spin-polarised, light settings) and 2.5 min (60 k-points) on 32 vCPUs (AMD EPYC).", "The learned potential PET-OMat, finite-difference Hessian to precondition DFT's relaxation (28 atoms): 12 s on 4 vCPUs (Intel Xeon).", "VASP, vdW-DF-cx relaxation (28 atoms, 18 k-points, 3 steps): 2.6 min on 32 vCPUs (AMD EPYC).", "VASP, vdW-DF-cx single point with band energies (28 atoms, 24 k-points, bands at 70 k-points): 4.7 min on 32 vCPUs (AMD EPYC).", "Together these used 6.0 vCPU-hours."]}}